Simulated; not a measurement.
{"series": "On amorphous SiO₂ with 1.4 free OH per nm², one Si atom takes 1 of an anionic ligand", "what_changes": "the ligand", "about": "These values are gathered from the members' own records, and the series may have further members that aren't given here. A pair of members is compared in the methods that have both. The methods disagree on it if two put it in opposite orders, each by more than any stated margin, and it's otherwise too close to tell if one is within that margin. Signs are counted likewise. A percentage is null where the mean size is within the margin. Agreement between methods doesn't show that they're right.", "quantities": [{"quantity": "the energy to take up the last ligand from its acid, in eV", "methods_and_checks": ["A model of a step in thermal atomic layer etching. Materials and reagents are varied systematically, so this pair needn't be a known or workable etch. Each value is the energy of its equation's right side less the left, so a large positive one is a very unfavourable step. What isn't in square brackets is a gas. Each gas is the one written molecule, though some would condense or form dimers, as those of Al and Ga do strongly. Plane-wave PAW DFT, with no zero-point terms. Learned potentials proposed the structures, r²SCAN+rVV10 converged them, and any other method is a single point on those. RPBE has no dispersion term, so can put a state that dispersion binds, as it does a large adsorbed molecule, far too high. This sort missed our check against whether acetylacetone etches oxide powders continuously, a little or not at all, which tests only an order. Over 9 cases, the energy of an atom's whole removal from one flat face in r²SCAN+rVV10 put 7 of 20 like pairs (35%) in the measured order, where the mark was 75% and chance gives 50%. So these energies alone don't tell which oxides an acid etches. No other acid was tested. Split afterwards, 4 of 6 pairs of one valence were right, but only 3 of the other 14. The likely reason is that these energies lack the entropy of the gas that is used up, and so favour a metal that takes more ligands. With two or more ligands on the atom, one search alone can miss a far lower form. "], "members": [{"member": "CF₃COO", "note": "[surface] + CF₃COOH → [Si with 1 CF₃COO, 1 H]. By a learned potential, the surface with 1 CF₃COO on its Si atom and 1 H on its O atoms is metastable by about 0.2 eV. The reacting Si is in a strained three-membered ring, so it's probably more reactive than most of a silica surface. The whole face can rebuild to a lower form. Its own record lists a doubt.", "r²SCAN+rVV10": -1.86, "HSE06-D3(BJ)": -1.83, "rev-vdW-DF2": -1.55, "RPBE": -0.74, "ωB97M-V": -1.77}, {"member": "CH₃COO", "note": "[surface] + CH₃COOH → [Si with 1 CH₃COO, 1 H]. The reacting Si is in a strained three-membered ring, so it's probably more reactive than most of a silica surface. The whole face can rebuild to a lower form. Its own record lists a doubt.", "r²SCAN+rVV10": -1.88, "HSE06-D3(BJ)": -1.88, "rev-vdW-DF2": -1.6, "RPBE": -0.82, "ωB97M-V": -1.78}, {"member": "HCOO", "note": "[surface] + HCOOH → [Si with 1 HCOO, 1 H]. The reacting Si is in a strained three-membered ring, so it's probably more reactive than most of a silica surface. The whole face can rebuild to a lower form. Its own record lists a doubt.", "r²SCAN+rVV10": -1.78, "HSE06-D3(BJ)": -1.76, "rev-vdW-DF2": -1.5, "RPBE": -0.82, "ωB97M-V": -1.67}, {"member": "Me₂amd", "note": "[surface] + H(Me₂amd) → [Si with 1 Me₂amd, 1 H]. Me₂amd is N,N'-dimethylacetamidinate. The reacting Si is in a strained three-membered ring, so it's probably more reactive than most of a silica surface. The whole face can rebuild to a lower form. Its own record lists a doubt.", "r²SCAN+rVV10": -1.87, "HSE06-D3(BJ)": -1.97, "rev-vdW-DF2": -1.6, "RPBE": 0.01, "ωB97M-V": -1.84}, {"member": "OCH₃", "note": "[surface] + CH₃OH → [Si with 1 OCH₃, 1 H]. The reacting Si is in a strained three-membered ring, so it's probably more reactive than most of a silica surface. The whole face can rebuild to a lower form. Its own record lists a doubt.", "r²SCAN+rVV10": -1.93, "HSE06-D3(BJ)": -1.9, "rev-vdW-DF2": -1.69, "RPBE": -0.93, "ωB97M-V": -1.85}, {"member": "OiPr", "note": "[surface] + iPrOH → [Si with 1 OiPr, 1 H]. OiPr is isopropoxide. By a learned potential, the surface with 1 OiPr on its Si atom and 1 H on its O atoms is metastable by about 0.5 eV. The reacting Si is in a strained three-membered ring, so it's probably more reactive than most of a silica surface. The whole face can rebuild to a lower form. Its own record lists a doubt.", "r²SCAN+rVV10": -2.06, "HSE06-D3(BJ)": -2.06, "rev-vdW-DF2": -1.78, "RPBE": -0.73, "ωB97M-V": -2.02}, {"member": "SCH₃", "note": "[surface] + CH₃SH → [Si with 1 SCH₃, 1 H]. The reacting Si is in a strained three-membered ring, so it's probably more reactive than most of a silica surface. The whole face can rebuild to a lower form. Its own record lists a doubt.", "r²SCAN+rVV10": -1.35, "HSE06-D3(BJ)": -1.46, "rev-vdW-DF2": -1.12, "RPBE": -0.26, "ωB97M-V": -1.27}, {"member": "acac", "note": "[surface] + Hacac → [Si with 1 acac, 1 H]. acac is acetylacetonate. The reacting Si is in a strained three-membered ring, so it's probably more reactive than most of a silica surface. The whole face can rebuild to a lower form. Its own record lists a doubt.", "r²SCAN+rVV10": -2.44, "HSE06-D3(BJ)": -2.38, "rev-vdW-DF2": -2.05, "RPBE": -0.53, "ωB97M-V": -2.44}, {"member": "acnac", "note": "[surface] + Hacnac → [Si with 1 acnac, 1 H]. acnac is 4-iminopent-2-en-2-olate. The reacting Si is in a strained three-membered ring, so it's probably more reactive than most of a silica surface. The whole face can rebuild to a lower form. Its own record lists a doubt.", "r²SCAN+rVV10": -2.8, "HSE06-D3(BJ)": -2.81, "rev-vdW-DF2": -2.43, "RPBE": -0.95, "ωB97M-V": -2.77}, {"member": "dmae", "note": "[surface] + Hdmae → [Si with 1 dmae, 1 H]. dmae is 2-dimethylaminoethoxide. The reacting Si is in a strained three-membered ring, so it's probably more reactive than most of a silica surface. The whole face can rebuild to a lower form. Its own record lists a doubt.", "r²SCAN+rVV10": -3.11, "HSE06-D3(BJ)": -3.06, "rev-vdW-DF2": -2.77, "RPBE": -1.23, "ωB97M-V": -3.11}, {"member": "hfac", "note": "[surface] + Hhfac → [Si with 1 hfac, 1 H]. hfac is hexafluoroacetylacetonate. The reacting Si is in a strained three-membered ring, so it's probably more reactive than most of a silica surface. The whole face can rebuild to a lower form. Its own record lists a doubt.", "r²SCAN+rVV10": -2.13, "HSE06-D3(BJ)": -2.01, "rev-vdW-DF2": -1.72, "RPBE": -0.31, "ωB97M-V": -2.0}, {"member": "tfac", "note": "[surface] + Htfac → [Si with 1 tfac, 1 H]. tfac is trifluoroacetylacetonate. The reacting Si is in a strained three-membered ring, so it's probably more reactive than most of a silica surface. The whole face can rebuild to a lower form. Its own record lists a doubt.", "r²SCAN+rVV10": -2.35, "HSE06-D3(BJ)": -2.3, "rev-vdW-DF2": -1.97, "RPBE": -0.6, "ωB97M-V": -2.31}], "agreement": {"margin": 0.03, "all methods but RPBE": {"on_each_member's_sign": {"agree": 12, "disagree": 0}, "on_each_pair's_order": {"agree": 59, "disagree": 2, "too_close_to_tell": 5}}, "all methods": {"on_each_member's_sign": {"agree": 11, "disagree": 0, "too_close_to_tell": 1}, "on_each_pair's_order": {"agree": 36, "disagree": 25, "too_close_to_tell": 5}}, "HSE06-D3(BJ) against r²SCAN+rVV10": {"on_each_member's_sign": {"agree": 12, "disagree": 0}, "on_each_pair's_order": {"agree": 60, "disagree": 2, "too_close_to_tell": 4}, "mean_difference": 0.0117, "mean_absolute_difference_as_percent_of_the_mean_size": 2.3, "mean_absolute_difference_in_changes_between_members_as_percent_of_their_mean_size": 13.2}, "rev-vdW-DF2 against r²SCAN+rVV10": {"on_each_member's_sign": {"agree": 12, "disagree": 0}, "on_each_pair's_order": {"agree": 61, "disagree": 1, "too_close_to_tell": 4}, "mean_difference": 0.315, "mean_absolute_difference_as_percent_of_the_mean_size": 14.8, "mean_absolute_difference_in_changes_between_members_as_percent_of_their_mean_size": 13.3}, "ωB97M-V against r²SCAN+rVV10": {"on_each_member's_sign": {"agree": 12, "disagree": 0}, "on_each_pair's_order": {"agree": 61, "disagree": 0, "too_close_to_tell": 5}, "mean_difference": 0.0608, "mean_absolute_difference_as_percent_of_the_mean_size": 2.9, "mean_absolute_difference_in_changes_between_members_as_percent_of_their_mean_size": 9.4}, "RPBE against r²SCAN+rVV10": {"on_each_member's_sign": {"agree": 11, "disagree": 0, "too_close_to_tell": 1}, "on_each_pair's_order": {"agree": 38, "disagree": 22, "too_close_to_tell": 6}, "mean_difference": 1.47, "mean_absolute_difference_as_percent_of_the_mean_size": 69.1, "mean_absolute_difference_in_changes_between_members_as_percent_of_their_mean_size": 84.8}}}]}